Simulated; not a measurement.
{"molecule": "Ru(cod)(CO)3", "what": "The cross section and rate for the ionisation of tricarbonyl(1,5-cyclooctadiene)ruthenium by electrons, with its polarisability, in the gas", "formula": "C11H12O3Ru", "ligands": {"cod": "1,5-cyclooctadiene", "CO": "carbonyl"}, "about": "Each species is calculated as one molecule in vacuum, in its lowest form found. Molecules are chosen to fill series, and some have never been made.", "series": ["The ions of Ru(CO)3L (L neutral), in the gas", "The ions of Ru(cod)(CO)ₙ, in the gas"], "method": {"structure": "The lowest form found of the neutral, a singlet, from starts that the learned potential OrbMol-v2 proposed. It was relaxed in ωB97X-D3(BJ), in PySCF.", "cross_section": "The binary-encounter-Bethe (BEB) model of Kim and Rudd (Phys. Rev. A 50, 3954), a formula with no fitted constant, on the binding and kinetic energies of Hartree–Fock orbitals from PySCF 2.15.1. Those are in def2-TZVP. The level with the largest share (99%) of the orbital that ωB97X-D3(BJ)'s ion lacks is moved to ωB97M-V's vertical ionisation energy, as is any that lies above that, and the others keep Hartree–Fock's energies, which are often too deep. The rates depend strongly on those levels, so they're rougher than the peak. It's the total over all the ions that a collision gives, but leaves out excitation followed by autoionisation. Orbitals of like energies are listed together. Atoms beyond Ne have that basis uncontracted, and SBKJC core potentials, after Huo and Kim (Chem. Phys. Lett. 319, 576). Ionisation from those cores is left out.", "on_G₀W₀'s_levels": "The same sum, on ωB97X-D3(BJ)'s orbitals in that basis, with their binding energies from PySCF's G₀W₀ (density-fitted, by analytic continuation), and with no level moved. Each estimates a band of the photoelectron spectrum, without spin–orbit coupling, though beyond about 20 eV a real band often breaks up into satellites. Levels that DFT puts deeper than 40 eV only keep DFT's energies, and are marked so. A level's make-up is Löwdin's, in the free atoms' orbitals.", "dipole_and_polarisability": "ωB97M-V without its VV10 term, in PySCF, with all electrons in x2c-TZVPPall and diffuse functions. The polarisability is the electronic part alone, from the dipole in small static fields."}, "checks_against_measurements": ["On 1 measured peak cross section of a transition metal's compound, BEB on Hartree–Fock's levels is off by 0.30 Å² (2.0%), but that is too few to judge. BEB on G₀W₀'s levels is off by 9.7%.", "The rates, and the cross sections away from the peak, aren't checked.", "On 23 measured first photoelectron bands of transition metals' compounds (mostly closed shells), G₀W₀ is off by a mean of 0.25 eV (2.6%) and at most 0.7 eV, which passes the limit of 5% that was set beforehand. Their deeper levels aren't checked.", "On 16 measured polarisabilities (of hydrides, halides, three metallocenes and OsO4), ωB97M-V is off by a mean of 0.31 Å³ (3.6%), which passes the limit of 6% that was set beforehand, as do its trends. It had no case like this one, so this counts as unchecked."], "vertical_ionisation_energy_eV": {"ωB97M-V": 7.52, "PBE0-D3(BJ)": 7.55, "r²SCAN-D4": 7.58, "B2GP-PLYP-D3(BJ)": 7.85}, "Hartree–Fock_orbitals_[binding_eV,kinetic_eV,electrons]": [[8.0, 45.1, 2, "moved to the ionisation energy"], [9.1, 45.2, 2], [10.6, 46.7, 2], [10.7, 37.0, 2], [11.1, 59.5, 4], [12.5, 35.5, 2], [12.9, 35.0, 2], [13.5, 34.7, 2], [13.7, 31.0, 2], [14.1, 33.8, 4], [15.6, 36.1, 2], [16.1, 28.9, 4], [16.7, 39.8, 4], [17.0, 52.8, 6], [17.3, 48.7, 4], [17.5, 42.1, 2], [17.7, 50.2, 2], [17.9, 41.6, 2], [18.1, 46.8, 2], [18.7, 30.6, 2], [19.4, 29.8, 2], [20.8, 36.1, 2], [21.7, 67.3, 6], [22.3, 36.7, 2], [24.9, 37.1, 2], [25.8, 37.9, 2], [28.7, 37.7, 4], [30.8, 35.6, 2], [40.7, 77.4, 6], [60.3, 59.6, 6], [87.7, 37.2, 2], [306.9, 436.0, 22], [561.7, 794.4, 6]], "BEB_cross_section_Å²": {"8 eV": 0.0957, "10 eV": 0.64, "12 eV": 1.67, "15 eV": 4.09, "20 eV": 9.62, "30 eV": 19.4, "50 eV": 28.3, "70 eV": 30.8, "100 eV": 30.6, "200 eV": 25.2, "500 eV": 15.2, "1000 eV": 9.3}, "its_peak": {"eV": 82, "Å²": 31.0}, "BEB_rate_coefficient_for_Maxwellian_electrons_m³_per_s": {"kT = 2 eV": {"value": 9.7e-16, "with_the_methods'_highest_and_lowest_ionisation_energies": [8.6e-16, 9.7e-16]}, "kT = 3 eV": {"value": 6.4e-15, "with_the_methods'_highest_and_lowest_ionisation_energies": [6e-15, 6.4e-15]}, "kT = 5 eV": {"value": 3.8e-14, "with_the_methods'_highest_and_lowest_ionisation_energies": [3.7e-14, 3.8e-14]}, "kT = 10 eV": {"value": 2e-13, "with_the_methods'_highest_and_lowest_ionisation_energies": [1.9e-13, 2e-13]}}, "on_G₀W₀'s_levels": {"G₀W₀_levels_[binding_eV,kinetic_eV,electrons,make-up]": [[7.5, 47.5, 2, "40% C 2p, 34% Ru 4d"], [8.1, 50.2, 2, "40% Ru 4d, 36% C 2p"], [9.1, 60.0, 2, "70% Ru 4d"], [9.4, 58.6, 2, "68% Ru 4d"], [9.7, 45.7, 2, "54% C 2p, 28% Ru 4d"], [10.1, 38.3, 2, "70% C 2p"], [11.4, 36.5, 2, "71% C 2p, 25% H 1s"], [11.8, 36.1, 2, "68% C 2p, 27% H 1s"], [12.4, 36.1, 2, "66% C 2p, 23% H 1s"], [12.6, 31.7, 2, "58% C 2p, 38% H 1s"], [12.9, 34.7, 4, "72% C 2p, 22% H 1s"], [14.0, 37.9, 2, "81% C 2p"], [14.5, 31.5, 2, "69% C 2p, 21% H 1s"], [14.9, 31.7, 2, "61% C 2p, 25% H 1s"], [14.9, 44.8, 4, "43% C 2p, 23% O 2p"], [15.2, 51.9, 8, "55% O 2p, 32% C 2p"], [15.3, 46.5, 2, "38% C 2p, 36% O 2p"], [15.7, 49.0, 4, "48% O 2p, 36% C 2p"], [15.8, 45.2, 2, "40% C 2p, 28% O 2p"], [15.9, 39.6, 2, "50% C 2p, 22% O 2p"], [16.8, 32.1, 2, "49% C 2p, 26% H 1s"], [17.4, 28.8, 2, "56% C 2p, 24% H 1s"], [18.2, 54.8, 2, "28% O 2p, 24% C 2s"], [18.5, 51.7, 2, "26% C 2p, 26% C 2s"], [18.6, 63.8, 4, "40% O 2p, 24% C 2s"], [19.7, 37.2, 2, "42% C 2p, 31% C 2s"], [21.6, 38.0, 2, "45% C 2s, 32% C 2p"], [22.3, 38.6, 2, "45% C 2s, 34% C 2p"], [24.5, 38.6, 4, "62% C 2s"], [26.2, 36.0, 2, "68% C 2s"], [34.3, 78.5, 6, "58% O 2s"], [53.4, 60.0, 6, "97% Ru 4p", "DFT's"], [76.9, 37.5, 2, "93% Ru 4s", "DFT's"], [280.8, 435.5, 22, "99% C 1s", "DFT's"], [524.9, 793.7, 6, "100% O 1s", "DFT's"]], "BEB_cross_section_Å²": {"8 eV": 0.0865, "10 eV": 0.986, "12 eV": 2.62, "15 eV": 5.96, "20 eV": 13.5, "30 eV": 25.0, "50 eV": 34.5, "70 eV": 36.8, "100 eV": 36.2, "200 eV": 29.2, "500 eV": 17.4, "1000 eV": 10.6}, "its_peak": {"eV": 77, "Å²": 36.9}, "BEB_rate_coefficient_for_Maxwellian_electrons_m³_per_s": {"kT = 2 eV": 1.4e-15, "kT = 3 eV": 9.3e-15, "kT = 5 eV": 5.3e-14, "kT = 10 eV": 2.6e-13}, "agreement": "Its first level, at 7.55 eV, is within 1% of ωB97M-V's vertical ionisation energy. Its peak is 19% above that on Hartree–Fock's levels, and its rate at kT = 3 eV is 46% above theirs."}, "in_ωB97M-V": {"dipole_moment_D": 3.03, "mean_polarisability_Å³": 24.9}, "atoms_in_ωB97X-D3(BJ)_Å": "Ru 0.000 0.000 0.000; C 1.482 -2.623 -0.914; C 0.594 -2.229 -2.101; C -0.624 -1.418 -1.708; C -1.454 -1.691 -0.630; C -1.323 -2.923 0.254; C -0.499 -2.673 1.520; C 0.587 -1.631 1.322; C 1.488 -1.583 0.208; H 1.182 -3.602 -0.507; H 2.512 -2.763 -1.276; H 0.265 -3.119 -2.671; H 1.184 -1.619 -2.802; H -1.044 -0.791 -2.501; H -2.447 -1.233 -0.662; H -2.334 -3.260 0.527; H -0.888 -3.738 -0.343; H -0.065 -3.621 1.895; H -1.168 -2.306 2.314; H 0.995 -1.275 2.276; H 2.482 -1.179 0.428; C 1.013 1.078 1.171; O 1.654 1.689 1.893; C 0.554 1.014 -1.552; O 0.905 1.616 -2.459; C -1.644 0.822 0.589; O -2.623 1.301 0.942", "run_times": ["ωB97X-D3(BJ) relaxations of a neutral species, with its vibrations, and its single points in four functionals and with spin–orbit coupling, and its ions at that structure, its Hartree–Fock orbitals and its dipole in small fields, in PySCF (27 atoms): 2,958 s on 16 vCPUs (Intel Xeon).", "ωB97X-D3(BJ) single points of a neutral and its cation, with the neutral's Hartree–Fock orbitals and G0W0 levels, in PySCF (27 atoms): 1,492 s on 32 vCPUs (AMD EPYC)."]}